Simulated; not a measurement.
{"title": "Solution and diffusion of H in amorphous WSi₂", "host": "amorphous WSi₂", "guest": "H", "method": "Plane-wave PAW DFT in VASP 6.6.1, as means over periodic cells of 100 to 120 atoms that learned potentials quenched. The learned potential PET-MAD-S 1.6 mapped the guest's sites and hops. r²SCAN chose among them, and relaxed the lowest site and the highest saddle. PBEsol and RPBE are single points on those structures, scaled to their own volumes of the host, and may themselves prefer others. The searches, relaxations and vibrations used 400 eV, the k-point (¼, ¼, ¼), Gaussian smearing of 0.15 eV and, for most elements, cheaper PAW files. The final single points used 500 eV, a shifted 2×2×2 mesh and smearing of 0.1 eV, extrapolated to none, with the files H_GW, Si, W_sv. Atoms were moved without spin. r²SCAN's final run was repeated from starting moments for the glass alone, and for another structure if that or a rough test of its own gained over 0.01 eV. The lower counts, and the other methods have no spin. r²SCAN favours moments, so a few μB in a cell needn't mean that the real glass is magnetic. The potential's own forces on the glass alone were subtracted from it, and we added weak springs against the glass's rearrangements, which it puts too low. Sites and tops were ranked by DFT's single points, less the potential's estimate of their further relaxation, and it also chose the steps of DFT's relaxations. The highest saddle was converged on DFT's forces, has a negative curvature along its mode, and was relaxed to both sides. The energies of the other sites and tops are r²SCAN's single points at structures that the potential relaxed, and so are too high, and can lie over the converged saddle. The chain's neighbours and jumps are all the potential's, and its sample of places is spread evenly over the potential's ranking.", "lab_check": "This sort of case hasn't been checked against measurements. For H in metallic glasses, the same calculation mostly gave barriers that were too high, by 30 to 80%, and too low a D.", "known_errors": "Six cells with H, O or F were repeated in r²SCAN in four ways: on a 3×3×3 mesh, at 600 eV with more exact PAW files, relaxed on the final settings, and in a second program (our DFT code). The activation energy of diffusion moved by at most 0.08 eV or 6%, and the solution energy by at most 0.03 eV or 14% for H, and 0.11 eV or 3% for O and F. The search can err by more. A harder map, from another seed, changed neither energy in three cells with H. In six with O or F it left the solution energy alone, and changed the activation energy by −7 to +3%, or once by −13% through a fall of the glass's own. In three with Cl it moved the solution energy by −0.9 to +0.2 eV (up to 70%), and the activation energy by −8 to +39%. Relaxing four more sites in DFT gave a lower total energy in 2 of 12 cells with O or F, by 8 and 24% of the activation energy, perhaps through falls of the glass's own. No other guest had these tests. They came before a further search, with the guest in each host atom's place, which a cell names if it had it. Between the cells of one glass, the activation energy of diffusion has a standard deviation of about 15%. The solution energy's is 0.06 eV for H in alloys and 0.2 eV in nitrides and carbides (of a typical 0.4 eV), 0.2 to 0.3 eV for N, O and F (about 10%), 0.3 to 0.4 eV for B, C and Cl (35 to 50%), and 0.2, 0.45 and 0.7 eV for He, S and Ar (about 20%). Br's is 0.7 eV, as large as its typical value. A smaller difference between two hosts may be chance.", "the_host": {"cells": "3 periodic cells with no surface, chosen from four or five for a low energy and no strong Bragg peak, though so small a cell can be partly ordered or demixed. Learned potentials quenched them from the melt (NEP89, under 1 GPa, at about 2 and 10 K/ps). The learned PET-MAD-S 1.6 annealed each briefly and kept whichever of 580 or more local disturbances, swaps of unlike atoms among them, lowered it, and r²SCAN relaxed it to about zero stress, in our DFT code, which also gave its density and modulus. Such a glass can still settle further, and a deposited film can be more porous, less pure or crystalline.", "atoms_in_a_cell": {"Si": 72, "W": 36}, "density_g_cm3": 9.02, "rough_bulk_modulus_GPa": 180.0}, "definitions": "The guest is one added, neutral atom in a cell of fixed size. No atom is taken out, so a slow reaction with the film could end lower. Its solution energy is that of the lowest site found, over the glass and one atom's share of H₂ gas, in the same method. The activation energy of permeation is that of the highest saddle on the lowest chain of hops found that repeats without end, in whichever direction is easiest, from the same zero, and can be negative. That of diffusion is the difference of the two. Both are for a dilute guest that has found the lowest site, with no pores, surfaces or other guests, and none of the three includes vibrations. A chain restores the glass once in each period, so any easier way that leaves it changed, as by trading places with its atoms, is missed. Sites at which the potential shows that the glass has had a fall of its own aren't used. Where DFT still finds that the glass's moves at the site or the saddle lower it without the guest, that energy counts from the lower glass. The guest's own damage can hide such a fall, and none is taken out of the total energies of the chain and the other places. Vibrations are the guest's own, harmonic, with the host held, and at the saddle the two highest count. All three can be real there, since the unstable mode also moves the host. A zero-point term is to be added to its energy. D can be off by several orders of magnitude, and by most when cold. It's the chain's mean squared jump times the quantum harmonic rate from the lowest site over the highest saddle, with no tunnelling, no other sites filled and no other saddles. Its mean over the cells is geometric. A partial volume comes from the rise in pressure and the host's rough bulk modulus, and so does the estimated change at a relaxed volume, which isn't included in any value. Neighbours are at most 15% farther than the nearest atom, or 28% once each distance is divided by the sum of the two covalent radii. atoms_near gives the x, y and z from the guest, in Å, of the atoms within 3.4 Å. Charges are Bader's.", "means_over_the_cells": {"solution_energy_eV": {"r²SCAN": 0.04, "PBEsol": -0.14, "RPBE": 0.16}, "activation_energy_of_permeation_eV": {"r²SCAN": 1.09, "PBEsol": 0.83, "RPBE": 1.13}, "activation_energy_of_diffusion_eV": {"r²SCAN": 1.05, "PBEsol": 0.97, "RPBE": 0.98}, "zero-point_terms_eV": {"r²SCAN": {"solution_energy": 0.05, "activation_energy_of_permeation": 0.03, "activation_energy_of_diffusion": -0.02}}, "log10_of_D_in_m²_per_s": {"25 °C": {"r²SCAN": -24.4, "PBEsol": -23.0, "RPBE": -23.0, "spread": 1.4}, "100 °C": {"r²SCAN": -20.8, "PBEsol": -19.7, "RPBE": -19.7, "spread": 1.1}, "400 °C": {"r²SCAN": -14.4, "PBEsol": -13.8, "RPBE": -13.8, "spread": 0.6}}, "log10_of_the_ideal_gas's_pressure_in_bar_that_half_fills_the_lowest_site": {"25 °C": {"r²SCAN": 8.3, "PBEsol": 2.2, "RPBE": 12.2, "spread": 10.0}, "100 °C": {"r²SCAN": 7.9, "PBEsol": 3.1, "RPBE": 11.1, "spread": 8.0}, "400 °C": {"r²SCAN": 7.4, "PBEsol": 4.7, "RPBE": 9.1, "spread": 4.4}}}, "methods_agree_on_the_sign_of": {"solution_energy": false, "activation_energy_of_permeation": true}, "methods'_spread_as_a_%_of_the_activation_energy_of_diffusion": 8, "by_cell": {"cell 1": {"search": "On the potential, 447 starts, 100 shakes of the lower sites and 475 rough paths gave sites at 189 places over 1 Å apart, and 70 saddles. No saddles were found to join 6 of the paths that were refined, which count by their highest points.", "solution_energy_eV": {"r²SCAN": 0.07, "PBEsol": -0.09, "RPBE": 0.22}, "activation_energy_of_permeation_eV": {"r²SCAN": 1.07, "PBEsol": 0.82, "RPBE": 1.12}, "activation_energy_of_diffusion_eV": {"r²SCAN": 1.0, "PBEsol": 0.91, "RPBE": 0.9}, "r²SCAN": {"lowest_site": {"neighbours_Å": "W 1.84, W 1.92", "charge_e": -0.36, "cell's_moment_μB": {"with_the_guest": 0.0, "glass_alone": 0.0}, "wavenumbers_per_cm": "549, 782, 1486", "partial_volume_Å³": 2.3, "estimated_change_at_a_relaxed_volume_eV": 0.0, "host's_largest_move_Å": "Si 0.12", "without_the_guest": "the glass relaxes back", "atoms_near": "W 0.13 -0.41 -1.79; W -1.27 -0.23 1.43; Si 1.33 1.62 -0.86; Si 1.42 -0.13 1.86; Si -0.15 2.00 1.29; Si -1.45 -1.96 -0.64; Si -1.68 1.42 -1.77; Si 2.26 -1.63 -0.98; Si 0.24 -2.44 1.97; Si -3.28 -0.02 -0.21"}, "highest_saddle": {"neighbours_Å": "W 1.82, W 1.85, Si 2.01, Si 2.05", "charge_e": -0.42, "cell's_moment_μB": {"with_the_guest": 0.0, "glass_alone": 0.0}, "wavenumbers_per_cm": "457i, 926, 1575", "partial_volume_Å³": 3.3, "estimated_change_at_a_relaxed_volume_eV": -0.01, "host's_largest_move_Å": "Si 0.21", "without_the_guest": "the glass relaxes back", "atoms_near": "W -1.42 1.10 -0.27; W 1.15 -0.74 -1.25; Si -0.03 0.39 1.98; Si -1.52 -1.36 0.20; W 1.45 1.80 0.54; Si 0.37 1.85 -1.77; Si 0.43 -2.82 0.40; W 1.85 -1.16 1.94; Si -0.55 -1.70 -2.83"}, "total_energies_over_the_lowest_site's_on_the_searches'_settings_eV": {"an_even_sample_of_the_places": [["1 Si, 1 W", 0.24], ["1 Si, 1 W", 0.51], ["2 Si", 0.89], ["1 Si, 2 W", 0.86], ["2 W", 0.68], ["1 Si, 1 W", 0.85], ["1 Si, 2 W", 1.02], ["1 Si, 3 W", 1.29], ["2 Si, 2 W", 1.31], ["1 Si, 3 W", 1.42]], "one_period_of_the_chain": [{"from": "1 Si, 2 W", "site_eV": 0.86, "jump_Å": 1.7, "through": "2 Si, 2 W", "converged_saddle_eV": 0.98}, {"from": "1 Si, 3 W", "site_eV": 0.85, "jump_Å": 1.5, "through": "1 Si, 3 W", "top_eV": 0.87}, {"from": "3 W", "site_eV": 0.47, "jump_Å": 1.7, "through": "1 Si, 2 W", "top_eV": 0.81}, {"from": "1 Si, 2 W", "site_eV": 0.61, "jump_Å": 1.7, "through": "1 Si, 2 W", "top_eV": 0.69}, {"from": "2 W", "site_eV": 0.03, "jump_Å": 1.6, "saddle": "none on the potential"}, {"from": "2 Si, 2 W", "site_eV": 0.74, "jump_Å": 0.6, "through": "2 Si, 1 W", "top_eV": 0.78}, {"from": "1 Si, 1 W", "site_eV": 0.77, "jump_Å": 1.6, "through": "1 Si, 2 W", "top_eV": 0.91}, {"from": "1 Si, 2 W", "site_eV": 0.77, "jump_Å": 1.4, "through": "1 Si, 1 W", "top_eV": 0.98}, {"from": "1 Si, 1 W", "site_eV": 0.56, "jump_Å": 1.6, "through": "2 Si, 1 W", "top_eV": 0.76}, {"from": "2 Si, 1 W", "site_eV": 0.68, "jump_Å": 1.4, "saddle": "none on the potential"}, {"from": "2 Si, 1 W", "site_eV": 0.94, "jump_Å": 1.7, "saddle": "none on the potential"}, {"from": "1 W", "site_eV": 0.59, "jump_Å": 1.1, "through": "1 Si, 1 W", "top_eV": 0.83}, {"from": "1 Si, 2 W", "site_eV": 0.84, "jump_Å": 1.5, "through": "1 Si, 1 W", "top_eV": 0.91}, {"from": "1 Si, 2 W", "site_eV": 0.67, "jump_Å": 3.1, "through": "1 Si, 1 W", "top_eV": 0.99}, {"from": "2 Si, 1 W", "site_eV": 0.53, "jump_Å": 1.5, "through": "1 Si, 2 W", "top_eV": 0.86}, {"from": "1 Si, 2 W", "site_eV": 0.82, "jump_Å": 0.6, "saddle": "none on the potential"}]}}}, "cell 2": {"search": "On the potential, 450 starts, 100 shakes of the lower sites and 570 rough paths gave sites at 201 places over 1 Å apart, and 70 saddles. No saddles were found to join 2 of the paths that were refined, which count by their highest points.", "solution_energy_eV": {"r²SCAN": 0.03, "PBEsol": -0.13, "RPBE": 0.14}, "activation_energy_of_permeation_eV": {"r²SCAN": 1.14, "PBEsol": 0.87, "RPBE": 1.17}, "activation_energy_of_diffusion_eV": {"r²SCAN": 1.11, "PBEsol": 1.01, "RPBE": 1.04}, "r²SCAN": {"lowest_site": {"neighbours_Å": "W 1.74", "charge_e": -0.33, "cell's_moment_μB": {"with_the_guest": 0.0, "glass_alone": 0.0}, "wavenumbers_per_cm": "566, 655, 1804", "partial_volume_Å³": 2.7, "estimated_change_at_a_relaxed_volume_eV": -0.01, "host's_largest_move_Å": "Si 0.14", "without_the_guest": "the glass relaxes back", "atoms_near": "W -0.47 0.54 -1.58; Si 1.56 -0.86 -1.14; Si -1.78 -1.43 -0.71; Si -1.51 -1.17 1.66; Si 1.71 1.80 -0.60; Si -0.85 1.75 1.85; Si -2.30 1.71 -0.05; Si 2.86 -1.09 0.92; Si 0.60 -1.99 2.51; W -0.31 3.31 0.02"}, "highest_saddle": {"neighbours_Å": "Si 1.74, W 1.81, W 2.24", "charge_e": -0.5, "cell's_moment_μB": {"with_the_guest": 0.0, "glass_alone": 0.0}, "wavenumbers_per_cm": "739i, 974, 1508", "partial_volume_Å³": 2.8, "estimated_change_at_a_relaxed_volume_eV": -0.01, "host's_largest_move_Å": "Si 0.20", "without_the_guest": "the glass relaxes back", "atoms_near": "Si 1.18 0.58 -1.15; W 0.68 0.01 1.68; Si -1.13 -1.53 0.66; W -0.70 2.11 -0.33; W 1.33 -1.95 -0.61; Si -1.71 0.83 1.54; Si -2.26 0.37 -1.41; Si 0.47 -1.25 -2.82; Si 2.97 -0.74 0.93; W -1.71 -2.19 -1.79; W -0.56 0.95 -3.15; Si 1.47 2.90 0.76"}, "total_energies_over_the_lowest_site's_on_the_searches'_settings_eV": {"an_even_sample_of_the_places": [["1 Si, 1 W", 0.48], ["1 Si, 1 W", 0.5], ["1 Si, 1 W", 0.62], ["1 Si, 2 W", 0.92], ["1 Si, 2 W", 0.91], ["3 Si, 1 W", 0.93], ["2 Si, 1 W", 1.01], ["1 Si, 3 W", 1.37], ["2 Si, 2 W", 1.19], ["2 Si, 2 W", 1.29]], "one_period_of_the_chain": [{"from": "2 Si, 2 W", "site_eV": 0.82, "jump_Å": 2.0, "through": "2 Si, 2 W", "converged_saddle_eV": 1.12}, {"from": "1 Si, 2 W", "site_eV": 0.92, "jump_Å": 1.9, "through": "2 Si, 1 W", "top_eV": 1.06}, {"from": "1 Si, 1 W", "site_eV": 0.49, "jump_Å": 1.7, "through": "1 Si, 1 W", "top_eV": 0.7}, {"from": "2 Si, 1 W", "site_eV": 0.65, "jump_Å": 2.3, "through": "1 Si, 1 W", "top_eV": 1.0}, {"from": "1 Si, 1 W", "site_eV": 0.77, "jump_Å": 1.5, "through": "1 Si, 2 W", "top_eV": 1.01}, {"from": "1 Si, 1 W", "site_eV": 0.48, "jump_Å": 1.2, "through": "2 Si, 1 W", "top_eV": 0.54}, {"from": "2 W", "site_eV": 0.46, "jump_Å": 1.0, "through": "1 W", "top_eV": 0.55}, {"from": "1 Si, 1 W", "site_eV": 0.52, "jump_Å": 1.4, "saddle": "none on the potential"}, {"from": "1 Si, 2 W", "site_eV": 0.77, "jump_Å": 1.8, "saddle": "none on the potential"}, {"from": "2 Si, 1 W", "site_eV": 0.89, "jump_Å": 1.4, "saddle": "none on the potential"}, {"from": "1 Si, 2 W", "site_eV": 0.67, "jump_Å": 1.3, "through": "2 Si, 1 W", "top_eV": 0.68}, {"from": "2 Si, 1 W", "site_eV": 0.65, "jump_Å": 2.5, "through": "2 Si, 1 W", "top_eV": 1.05}, {"from": "1 Si", "site_eV": 0.46, "jump_Å": 2.0, "through": "1 Si", "top_eV": 1.08}, {"from": "2 Si", "site_eV": 0.69, "jump_Å": 1.4, "through": "1 Si", "top_eV": 0.95}, {"from": "1 Si", "site_eV": 0.89, "jump_Å": 1.4, "through": "1 Si, 1 W", "top_eV": 0.94}, {"from": "1 W", "site_eV": 0.08, "jump_Å": 1.3, "through": "2 W", "top_eV": 0.66}, {"from": "2 W", "site_eV": 0.69, "jump_Å": 2.0, "through": "1 Si, 1 W", "top_eV": 1.07}, {"from": "1 Si, 2 W", "site_eV": 1.08, "jump_Å": 1.5, "through": "1 Si, 2 W", "top_eV": 1.07}, {"from": "1 Si, 2 W", "site_eV": 0.91, "jump_Å": 1.2, "through": "1 Si, 1 W", "top_eV": 1.09}]}}}, "cell 3": {"search": "On the potential, 450 starts, 100 shakes of the lower sites and 436 rough paths gave sites at 170 places over 1 Å apart, and 79 saddles. No saddles were found to join 2 of the paths that were refined, which count by their highest points.", "solution_energy_eV": {"r²SCAN": 0.02, "PBEsol": -0.19, "RPBE": 0.11}, "activation_energy_of_permeation_eV": {"r²SCAN": 1.08, "PBEsol": 0.81, "RPBE": 1.1}, "activation_energy_of_diffusion_eV": {"r²SCAN": 1.06, "PBEsol": 1.0, "RPBE": 0.99}, "r²SCAN": {"lowest_site": {"neighbours_Å": "W 1.78, Si 1.79", "charge_e": -0.49, "cell's_moment_μB": {"with_the_guest": 0.0, "glass_alone": 0.0}, "wavenumbers_per_cm": "682, 840, 1616", "partial_volume_Å³": 1.8, "estimated_change_at_a_relaxed_volume_eV": 0.0, "host's_largest_move_Å": "Si 1.11", "without_the_guest": "the glass relaxes to another state, at +0.03 eV on the searches' settings", "atoms_near": "W -0.89 -0.67 -1.39; Si -0.14 1.78 -0.20; Si 2.43 0.70 0.32; Si -1.66 -1.80 0.80; Si 1.48 0.24 -2.15; W 0.76 -2.50 0.57; Si 0.58 0.61 2.58; Si -2.70 0.87 -0.56; Si -1.83 0.37 2.53; Si 0.94 -2.35 -1.90; W 2.47 -1.08 2.05"}, "highest_saddle": {"neighbours_Å": "W 1.81, W 1.82, W 1.86", "charge_e": -0.46, "cell's_moment_μB": {"with_the_guest": 0.0, "glass_alone": 0.0}, "wavenumbers_per_cm": "379i, 1491, 1699", "partial_volume_Å³": 4.3, "estimated_change_at_a_relaxed_volume_eV": -0.01, "host's_largest_move_Å": "Si 0.38", "without_the_guest": "the glass relaxes back", "atoms_near": "W 1.63 0.78 -0.12; W -0.18 -0.77 -1.63; W -1.54 0.07 1.03; Si 0.13 -1.79 1.12; Si -0.30 2.40 0.59; Si 0.52 1.95 -1.99; Si -2.57 -0.04 -1.35; Si 2.27 -1.53 -1.27; Si 2.75 -1.00 1.30; W -1.90 -2.54 -0.60"}, "total_energies_over_the_lowest_site's_on_the_searches'_settings_eV": {"an_even_sample_of_the_places": [["1 Si", 0.63], ["1 Si, 2 W", 0.61], ["1 Si, 1 W", 0.75], ["1 Si", 0.89], ["1 Si, 2 W", 0.77], ["1 Si, 2 W", 1.02], ["1 Si, 2 W", 0.9], ["1 Si, 2 W", 1.1], ["1 Si, 3 W", 1.26], ["2 Si, 1 W", 1.34]], "one_period_of_the_chain": [{"from": "1 Si, 3 W", "site_eV": 0.72, "jump_Å": 1.3, "through": "3 W", "converged_saddle_eV": 0.98}, {"from": "1 Si, 3 W", "site_eV": 0.88, "jump_Å": 2.5, "saddle": "none on the potential"}, {"from": "3 W", "site_eV": 0.23, "jump_Å": 2.7, "through": "1 Si, 1 W", "top_eV": 0.59}, {"from": "2 Si, 1 W", "site_eV": 0.34, "jump_Å": 0.4, "saddle": "none on the potential"}, {"from": "1 Si, 1 W", "site_eV": 0.32, "jump_Å": 1.4, "through": "1 Si, 1 W", "top_eV": 0.43}, {"from": "1 Si, 1 W", "site_eV": 0.36, "jump_Å": 1.4, "through": "1 Si, 2 W", "top_eV": 0.94}, {"from": "1 Si, 1 W", "site_eV": 0.58, "jump_Å": 1.2, "through": "1 Si, 1 W", "top_eV": 0.72}, {"from": "1 Si, 1 W", "site_eV": 0.72, "jump_Å": 0.1, "saddle": "none on the potential"}, {"from": "1 Si, 1 W", "site_eV": 0.82, "jump_Å": 2.6, "through": "2 Si, 1 W", "top_eV": 1.12}, {"from": "3 W", "site_eV": 0.67, "jump_Å": 1.0, "through": "2 W", "top_eV": 0.67}, {"from": "1 Si, 2 W", "site_eV": 0.5, "jump_Å": 0.7, "through": "3 W", "top_eV": 0.67}, {"from": "2 W", "site_eV": 0.65, "jump_Å": 1.6, "through": "1 Si, 2 W", "top_eV": 0.86}, {"from": "3 W", "site_eV": 0.74, "jump_Å": 1.0, "through": "1 Si, 2 W", "top_eV": 0.87}, {"from": "1 Si, 2 W", "site_eV": 0.84, "jump_Å": 1.7, "through": "2 Si, 1 W", "top_eV": 0.99}, {"from": "2 Si, 1 W", "site_eV": 0.65, "jump_Å": 1.2, "saddle": "none on the potential"}, {"from": "1 Si, 1 W", "site_eV": 0.09, "jump_Å": 0.7, "through": "1 W", "top_eV": 0.13}, {"from": "2 W", "site_eV": 0.17, "jump_Å": 1.1, "through": "2 W", "top_eV": 0.66}, {"from": "2 W", "site_eV": 0.52, "jump_Å": 1.0, "through": "2 W", "top_eV": 0.62}]}}}}, "doubts": ["Some of these results are doubtful; see the notes after them."], "notes_on_the_results": {"doubts": ["In cell 1, the guest at another site set off a fall of the glass's own, of 0.31 eV in r²SCAN on the searches' settings, so this cell isn't fully settled. Counted from that lower glass, the site was less deep. That glass's own saddles weren't calculated, so the activation energies are unsure by about as much as the fall.", "In cell 3, a site of the chain moved over 1 Å from all its sites when DFT relaxed it, so the chain may not join there as it does on the potential."]}, "run_times": ["r²SCAN relaxation of the glass alone, in VASP, 3 runs (108 atoms): 254 to 486 s each on 16 vCPUs (AMD EPYC).", "a map of the guest's sites and hops on the learned potential PET-MAD-S 1.6, 3 runs (109 atoms): 4,044 to 4,885 s each on 32 vCPUs (AMD EPYC).", "r²SCAN single points, relaxations and vibrations at the guest's sites, in VASP, 5 runs (109 atoms): 303 to 2,027 s each on 32 vCPUs (AMD EPYC, Intel Xeon).", "final r²SCAN single point without spin, in VASP, 11 runs (108 to 109 atoms): 450 to 1,311 s each on 32 vCPUs (AMD EPYC, Intel Xeon).", "final r²SCAN single point with spin, in VASP, 3 runs (108 atoms): 1,522 to 1,718 s each on 32 vCPUs (AMD EPYC, Intel Xeon).", "r²SCAN single points with and without spin, in VASP, 8 runs (108 to 109 atoms): 409 to 1,047 s each on 16 vCPUs (AMD EPYC, Intel Xeon).", "final PBEsol single point without spin, in VASP, 11 runs (108 to 109 atoms): 243 to 498 s each on 32 vCPUs (AMD EPYC, Intel Xeon).", "final RPBE single point without spin, in VASP, 11 runs (108 to 109 atoms): 364 to 625 s each on 32 vCPUs (AMD EPYC, Intel Xeon).", "r²SCAN relaxation of the glass with its guest taken out, in VASP, 12 runs (108 atoms): 261 to 941 s each on 16 vCPUs (AMD EPYC, Intel Xeon).", "r²SCAN single points, saddles and vibrations along the guest's chains of hops, in VASP, 3 runs (109 atoms): 2,902 to 7,109 s each on 32 vCPUs (AMD EPYC, Intel Xeon).", "r²SCAN single points of the guest's gas or crystal, in VASP (2 atoms): 302 s on 16 vCPUs (AMD EPYC).", "PBEsol single points of the guest's gas or crystal, in VASP (2 atoms): 202 s on 16 vCPUs (AMD EPYC).", "RPBE single points of the guest's gas or crystal, in VASP (2 atoms): 217 s on 16 vCPUs (AMD EPYC)."]}